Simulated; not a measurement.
{"formula": "YZrCo2", "space_group": "Amm2", "property": "magnetic ground state among collinear orders", "method": {"name": "r²SCAN", "program": "dft", "known_error": "On metals of V to Ni other than oxides and halides in our tests, it told rightly whether a magnet has a net moment or is an antiferromagnet in 82 of 96, made strong magnets' net moments 14% too large on average, and gave moments to 13 of 22 that have no magnetic order. Its competing phases and elements may have used any of our builds. Put on one zero, their energies agreed within 0.13 meV per atom in nine of ten, but about one magnetic run in fifty ended in another state."}, "notes": ["The moments are spins alone, and a site's is that within a sphere whose radius is about 0.4 of its atom's shortest bond.", "A label such as Co1 counts that element's sites, in the structure's order.", "r²SCAN puts the magnetic metals Cr, Fe and Co too low in energy beside many of their compounds, so one that has been made can seem unstable, most of all where that element is among its competing phases.", "Plain r²SCAN's moments in the antiferromagnetic metals that we tested were about right where the measured ones are large, but 1 to 2 μB too high where those are about 2 μB or less. Plain r²SCAN also gives moments, small or large, to many metals that have no magnetic order."], "caution": "Some of these results are doubtful; see the notes after them.", "values": {"magnetic_order": "antiferromagnetic", "kind_of_order_is_decided_in_this_method": true, "net_moment_μB_per_formula_unit": 0.0, "site_moments_μB": {"Y": [0.04, -0.04], "Zr": [0.04, -0.04], "Co1": [1.24, -1.24], "Co2": [1.19, -1.19]}, "list_of_orders": [{"order": "parallel spins", "energy_meV_per_magnetic_atom": 0}, {"order": "spins opposed in none of the Co1–Co2 pairs at 2.35 Å, none of the Co1–Co1 pairs at 3.65 Å, all of the Co1–Co2 pairs at 4.89 Å and all of the Co1–Co1 pairs at 5.93 Å", "energy_meV_per_magnetic_atom": 3.3}, {"order": "the ground state's order (spins opposed in none of the Co1–Co2 pairs at 2.35 Å, half of the Co1–Co1 pairs at 3.65 Å, half of the Co1–Co2 pairs at 4.89 Å and half of the Co1–Co1 pairs at 5.93 Å)", "energy_meV_per_magnetic_atom": 5.4}]}, "structure": {"cell": {"a": 3.663, "b": 3.727, "c": 10.966}, "sites": [["Y", "2a", 0, 0, 0], ["Zr", "2b", 0.5, 0, 0.2823], ["Co", "2a", 0, 0, 0.727], ["Co", "2b", 0.5, 0, 0.5978]], "relaxed_in": "r²SCAN", "starting_structure": "a calculated one from the Alexandria database"}, "ground_state": {"method": "r²SCAN", "program": "dft", "energy_above_hull_meV_per_atom": 153}, "notes_on_the_results": {"notes": ["By their coarse meshes of k-points, the list's energies can be several meV off.", "Another structure of this formula, one built by analogy with a form of TmZrCo₂, in space group Fm-3m, lies 106 meV per atom below the crystal.", "Spins are parallel out to 3.66 Å, and opposed in all of the Co1–Co1 pairs at 3.73 Å and in all of the Co2–Co2 pairs at 3.73 Å. The spins form alternating (011) layers, 3.5 Å apart.", "This is the lowest state found from 11 collinear starts. The list's distances and energies, per Co, are from rougher runs with fewer k-points, on the structure relaxed from parallel spins. With the two compared states relaxed and with the full k-points, this state lies 7.4 meV per Co below parallel spins. The list leaves out further states, from +36 up.", "In its magnetic order, a distortion strains the crystal by up to 0.4%, which is averaged out in the structure that is given."]}}